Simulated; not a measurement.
{"title": "The residual resistivity of RuAl (CsCl type) with Sb on sites of Al, 6.1 for each 100 of all its sites, which is 12% of its Al sites", "composition, at.%": {"Ru": 50.0, "Al": 43.9, "Sb": 6.1}, "the perfect crystal": "RuAl (CsCl type), Pm-3m (221)", "series": ["The residual resistivity of RuAl (CsCl type) with Sb on sites of Al", "The residual resistivity of RuAl (CsCl type) with defects, about 6 for each 100 of all the crystal's sites", "The residual resistivity of aluminides with Sb on sites of Al, about 6 for each 100 of all the crystal's sites"], "method": "The Kubo–Greenwood formula, summed by our own script on the levels and velocities of plane-wave PAW DFT in VASP 6.6.1, in r²SCAN, PBEsol and LDA, all on structures that PBEsol relaxed at 400 eV on 2×2×2 k-points. Each method has one self-consistent run on each cell, on 8 other inequivalent k-points, at 400 eV, with a Gaussian smearing of 0.1 eV and the PBE PAW datasets Al, Ru and Sb. The runs have no spin, and no moments were tried. A periodic cell conducts perfectly by itself, so each one's conductivity, as a mean over directions, was summed with an added scattering rate η of 0.1 to 0.5 eV (a Lorentzian's half width), and fitted to 1/(ρ + aη) + cη. The result is the cells' mean ρ, and the extrapolation is our own. The atoms are at rest, so it leaves out phonons, as well as grain boundaries, surfaces, spin–orbit coupling and localisation beyond the cell.", "structures found by": "Three supercells of different shapes each had 106 Ru and 106 Al sites. In each, 13 random Al atoms were replaced by Sb. Each cell was shaken and relaxed on the learned potential PET-MAD, and PBEsol then relaxed its atoms and its cell. The disorder is frozen in, and wasn't annealed. We didn't calculate whether the crystal would hold so much, or would hold it in this form, so a real film may instead have other defects, clusters or a second phase.", "our tests": "We compared about 680 of our results with about 3 defects for each 100 sites, in PBEsol, with the dilute limit by another method and program, which they needn't match exactly. In hosts with ample carriers, about 530 defects with no spin gave a median of 0.99 times that limit, with four fifths between 0.78 and 1.22 times, and all between 0.3 and 2.5. Another 70 weak scatterers, whose limit is under 5 µΩ·cm, gave 0.8 to 2.3 times, and 34 that were run with spin 0.2 to 1.9. In semimetals and other hosts with few carriers, 46 gave 0.1 to 3.3 times. That leaves out the cases that we call unresolved and ten whose guests lay in another place, and no larger amount was compared. The functionals share these errors, so their spread is no bound on them.", "lab check": "This method narrowly passed its lab check on crystals. r²SCAN (or PBEsol, for three with moments) was off by a factor of 1.32 on average, where our limit for passing is 1.35, against the measured residual resistivities of 21 crystals with 2 to 26% of vacancies or solutes. It gave 0.6 to 1.3 times the measured value, but 3.5 times for one nitride whose perfect crystal is unstable. It put in the right order all ten pairs that differ only in amount, and whose measured values differ by over 20%. None had interstitials or exchanged atoms, and none was of NiAl, TiN, Ru, Mo, Rh or Ir.", "doubts": ["Some of these results are doubtful; see the notes after them."], "results": {"r²SCAN": {"the residual resistivity, in µΩ·cm": 3.1, "the same from each cell alone, µΩ·cm": [2.8, 3.0, 3.7], "the same from η of 0.2 to 0.6 eV, µΩ·cm": 3.7, "the same for the perfect crystal, which should give zero, µΩ·cm": 0.2, "states at the Fermi level, per eV and atom": 0.69, "the perfect crystal's states there": 0.78}, "PBEsol": {"the residual resistivity, in µΩ·cm": 3.1, "the same from each cell alone, µΩ·cm": [2.6, 3.1, 3.6], "the same from η of 0.2 to 0.6 eV, µΩ·cm": 3.8, "the same for the perfect crystal, which should give zero, µΩ·cm": 0.2, "states at the Fermi level, per eV and atom": 0.73, "the perfect crystal's states there": 0.81}, "LDA": {"the residual resistivity, in µΩ·cm": 3.1, "the same from each cell alone, µΩ·cm": [2.6, 3.1, 3.6], "the same from η of 0.2 to 0.6 eV, µΩ·cm": 3.8, "the same for the perfect crystal, which should give zero, µΩ·cm": 0.2, "states at the Fermi level, per eV and atom": 0.73, "the perfect crystal's states there": 0.81}}, "the methods' range, as % of their mean": 0, "the resistivity over the number of defects for each 100 of all the sites, µΩ·cm": {"r²SCAN": 0.51, "PBEsol": 0.51, "LDA": 0.51}, "the relaxed cells, in PBEsol": {"density, g/cm³": 8.54, "the perfect crystal's density, g/cm³": 8.06, "swelling over the perfect crystal with as many sites, % by volume (unsure by 0.5 points or more)": 2.9, "the largest principal strain of any cell against the perfect crystal, at equal volumes, % (unsure by up to 2 points)": 0.2, "rms move of the atoms from their sites, Å": 0.05, "shortest and typical distance from an atom of the first element to the nearest of the second, Å": {"Sb–Sb": [3.08, 3.86], "Sb–Al": [2.98, 3.01], "Sb–Ru": [2.57, 2.6], "Al–Al": [2.86, 2.94], "Al–Ru": [2.52, 2.57], "Ru–Ru": [2.95, 2.97]}}, "the first cell": {"vectors, Å": [[-0.003, -12.015, 6.007], [3.005, -6.01, -12.021], [15.034, 3.008, 3.006]], "atoms, Å": [["Al", 4.47, -10.45, -7.5], ["Al", 4.55, -16.48, -4.49], ["Al", 4.44, -13.51, -4.44], ["Al", 4.5, -13.51, -1.51], ["Al", 4.49, -10.5, -4.5], ["Al", 4.48, -10.5, -1.52], ["Al", 4.55, -10.59, 1.47], ["Al", 4.51, -10.52, 4.52], ["Al", 4.47, -7.53, -7.44], ["Al", 4.49, -7.51, -4.51], ["Al", 4.49, -7.51, -1.57], ["Al", 4.52, -7.5, 4.53], ["Al", 4.48, -4.52, -7.5], ["Al", 4.44, -4.52, -4.51], ["Al", 4.5, -4.52, -1.57], ["Al", 7.52, -10.49, -7.44], ["Al", 4.44, -13.53, 1.49], ["Al", 4.51, -1.5, -1.5], ["Al", 4.57, -1.44, 1.51], ["Al", 7.52, -16.6, -4.48], ["Al", 7.51, -13.52, -1.51], ["Al", 7.52, -10.43, -4.49], ["Al", 7.47, -10.5, -1.52], ["Al", 7.51, -10.45, 1.47], ["Al", 7.47, -10.58, 4.51], ["Al", 7.52, -7.51, -7.5], ["Al", 7.51, -7.56, -4.52], ["Al", 7.53, -7.51, -1.52], ["Al", 7.57, -7.48, 1.44], ["Al", 10.58, -13.51, -4.43], ["Al", 7.52, -4.52, -7.56], ["Al", 7.53, -4.51, -1.46], ["Al", 7.57, -4.5, 1.51], ["Al", 10.55, -10.44, -7.5], ["Al", 7.47, -1.49, -1.45], ["Al", 7.52, -1.5, 1.52], ["Al", 10.56, -7.52, -7.51], ["Al", 10.52, -4.52, -10.49], ["Al", 10.55, -13.57, -1.51], ["Al", 10.54, -10.49, -4.56], ["Al", 10.55, -10.5, 1.48], ["Al", 10.54, -7.51, -4.51], ["Al", 10.55, -7.45, -1.49], ["Al", 10.53, -7.49, 1.49], ["Al", 10.59, -7.43, 4.51], ["Al", 13.54, -13.51, -4.51], ["Al", 10.56, -4.52, -7.51], ["Al", 10.59, -4.53, -4.52], ["Al", 10.55, -4.57, -1.5], ["Al", 10.53, -4.5, 1.49], ["Al", 10.53, -4.49, 4.5], ["Al", 10.6, -1.51, -4.58], ["Al", 10.53, -1.51, 1.56], ["Al", 13.54, -7.51, -7.52], ["Al", 10.53, 1.49, 1.57], ["Al", 13.48, -13.53, -1.5], ["Al", 13.54, -10.49, -4.51], ["Al", 13.59, -10.5, -1.5], ["Al", 13.53, -10.5, 1.49], ["Al", 13.58, -10.51, 4.5], ["Al", 13.55, -7.5, -4.52], ["Al", 13.54, -7.5, -1.5], ["Al", 13.54, -7.48, 1.5], ["Al", 13.47, -7.5, 4.5], ["Al", 13.52, -7.49, 7.47], ["Al", 13.53, -4.52, -7.51], ["Al", 13.54, -4.53, -4.51], ["Al", 13.53, -4.51, -1.51], ["Al", 13.53, -4.5, 1.5], ["Al", 13.52, -4.49, 4.5], ["Al", 16.46, -10.49, -4.5], ["Al", 13.55, -1.52, -4.51], ["Al", 13.59, -1.51, -1.51], ["Al", 13.53, -1.51, 1.5], ["Al", 13.51, -1.5, 4.49], ["Al", 13.53, 1.5, 1.52], ["Al", 16.46, -4.57, -7.51], ["Al", 16.52, -10.45, -1.49], ["Al", 16.52, -10.51, 1.5], ["Al", 1.49, -13.58, 1.49], ["Al", 16.51, -7.51, -4.5], ["Al", 16.51, -7.5, -1.49], ["Al", 1.48, -10.52, -1.57], ["Al", 1.48, -10.59, 4.56], ["Al", 16.52, -4.52, -4.5], ["Al", 16.52, -4.5, -1.5], ["Al", 1.48, -7.51, -1.52], ["Al", 1.42, -7.45, 1.44], ["Al", 16.52, -1.5, -4.44], ["Al", 1.49, -4.5, -4.51], ["Al", 1.48, -4.51, -1.53], ["Al", 1.42, -4.55, 1.49], ["Al", 1.49, -1.51, -1.58], ["Ru", 18.0, -8.99, -6.01], ["Ru", 15.01, 3.0, 3.0], ["Ru", 2.99, -15.02, -6.0], ["Ru", 2.99, -15.02, -2.98], ["Ru", 2.98, -11.99, -6.0], ["Ru", 2.99, -12.0, -3.0], ["Ru", 3.0, -12.02, -0.03], ["Ru", 3.01, -12.02, 3.01], ["Ru", 2.97, -9.02, -9.0], ["Ru", 2.97, -9.01, -5.99], ["Ru", 2.98, -9.01, -3.02], ["Ru", 2.98, -9.02, -0.04], ["Ru", 3.0, -9.03, 3.02], ["Ru", 2.99, -6.02, -8.98], ["Ru", 2.98, -6.02, -6.0], ["Ru", 2.98, -6.02, -3.01], ["Ru", 2.99, -6.0, -0.02], ["Ru", 3.0, -5.98, 3.01], ["Ru", 3.0, -3.01, -6.02], ["Ru", 3.0, -3.01, -3.0], ["Ru", 2.98, -3.0, -0.04], ["Ru", 3.01, -0.01, 0.0], ["Ru", 6.01, -15.04, -6.01], ["Ru", 5.99, -15.03, -2.98], ["Ru", 6.0, -11.98, -6.0], ["Ru", 5.99, -11.99, -3.01], ["Ru", 5.99, -12.01, -0.04], ["Ru", 5.99, -12.01, 3.01], ["Ru", 6.0, -9.01, -8.98], ["Ru", 6.0, -9.01, -6.01], ["Ru", 6.0, -9.0, -3.01], ["Ru", 6.02, -9.02, -0.04], ["Ru", 6.02, -9.03, 3.01], ["Ru", 6.02, -9.03, 6.03], ["Ru", 6.0, -6.02, -8.98], ["Ru", 5.98, -6.03, -6.03], ["Ru", 6.0, -6.03, -3.0], ["Ru", 6.01, -6.0, -0.02], ["Ru", 6.02, -5.98, 3.01], ["Ru", 5.99, -3.02, -6.03], ["Ru", 6.0, -3.01, -3.01], ["Ru", 6.03, -3.0, -0.02], ["Ru", 6.03, -2.99, 3.03], ["Ru", 6.02, 0.0, 0.01], ["Ru", 9.03, -15.04, -2.99], ["Ru", 9.03, -11.99, -6.0], ["Ru", 9.03, -12.0, -3.01], ["Ru", 9.03, -12.01, -0.02], ["Ru", 9.03, -12.01, 3.0], ["Ru", 9.04, -8.99, -6.01], ["Ru", 9.03, -8.99, -3.01], ["Ru", 9.02, -9.0, -0.01], ["Ru", 9.02, -9.0, 2.98], ["Ru", 9.02, -9.01, 6.05], ["Ru", 9.04, -6.02, -8.99], ["Ru", 9.05, -6.03, -6.03], ["Ru", 9.04, -6.03, -3.0], ["Ru", 9.03, -6.0, -0.01], ["Ru", 9.04, -5.99, 3.0], ["Ru", 9.04, -3.02, -6.02], ["Ru", 9.03, -3.02, -3.02], ["Ru", 9.02, -3.01, 0.01], ["Ru", 9.04, -3.0, 3.0], ["Ru", 9.03, 0.0, 0.02], ["Ru", 12.04, -15.03, -3.01], ["Ru", 12.05, -11.99, -6.0], ["Ru", 12.06, -12.0, -3.01], ["Ru", 12.06, -12.01, 0.0], ["Ru", 12.05, -12.02, 2.99], ["Ru", 12.05, -8.99, -6.01], ["Ru", 12.05, -8.98, -3.02], ["Ru", 12.05, -8.98, 0.01], ["Ru", 12.05, -8.99, 2.97], ["Ru", 12.04, -9.0, 6.04], ["Ru", 12.03, -6.02, -9.01], ["Ru", 12.04, -6.02, -6.02], ["Ru", 12.05, -6.02, -3.01], ["Ru", 12.05, -6.0, 0.01], ["Ru", 12.03, -5.98, 2.99], ["Ru", 12.02, -5.98, 6.01], ["Ru", 12.05, -3.03, -6.01], ["Ru", 12.06, -3.03, -3.02], ["Ru", 12.06, -3.02, 0.02], ["Ru", 12.03, -3.01, 3.0], ["Ru", 12.05, 0.0, 0.01], ["Ru", 12.03, -0.01, 3.0], ["Ru", 15.02, -15.03, -3.01], ["Ru", 15.02, -12.0, -3.01], ["Ru", 15.02, -12.0, 0.02], ["Ru", 15.02, -12.01, 2.99], ["Ru", 15.03, -9.0, -6.02], ["Ru", 15.02, -8.99, -3.0], ["Ru", 15.02, -9.0, 0.0], ["Ru", 15.02, -9.02, 2.98], ["Ru", 15.0, -9.01, 6.01], ["Ru", 15.02, -6.02, -6.0], ["Ru", 15.03, -6.0, -3.0], ["Ru", 15.02, -5.99, -0.01], ["Ru", 15.01, -6.0, 2.99], ["Ru", 15.01, -5.99, 6.01], ["Ru", 15.02, -3.02, -5.99], ["Ru", 15.03, -3.02, -3.0], ["Ru", 15.03, -3.01, -0.01], ["Ru", 15.0, -2.99, 2.98], ["Ru", 15.02, -0.01, 0.0], ["Ru", 15.02, -0.01, 2.98], ["Sb", 4.51, -7.56, 1.48], ["Sb", 4.51, -4.43, 1.49], ["Sb", 7.51, -13.52, -4.5], ["Sb", 7.54, -7.5, 4.52], ["Sb", 7.51, -4.58, -4.52], ["Sb", 7.5, -13.47, 1.49], ["Sb", 10.55, -10.49, -1.51], ["Sb", 10.54, -10.44, 4.51], ["Sb", 10.55, -1.56, -1.49], ["Sb", 16.51, -13.52, -1.49], ["Sb", 1.48, -10.53, 1.49], ["Sb", 4.48, -13.5, -7.5], ["Sb", 4.5, -7.52, -10.51]]}, "notes_on_the_results": {"doubts": ["In PBEsol and LDA a higher range of η moves the value by over 20%."]}, "run_times": ["relaxations with the learned potential PET-MAD, and not DFT, 4 runs (212 atoms): 23 to 60 s each on 4 vCPUs (AMD EPYC).", "PBEsol relaxation, in VASP, 4 runs (212 atoms): 563 to 1,447 s each on 32 vCPUs (AMD EPYC).", "r²SCAN single point with optical matrix elements, in VASP, 6 runs (212 atoms): 1,900 to 4,343 s each on 32 vCPUs (AMD EPYC).", "PBEsol single point with optical matrix elements, in VASP, 6 runs (212 atoms): 965 to 2,585 s each on 32 vCPUs (AMD EPYC, Intel Xeon).", "LDA single point with optical matrix elements, in VASP, 6 runs (212 atoms): 1,464 to 3,485 s each on 32 vCPUs (AMD EPYC, Intel Xeon)."]}